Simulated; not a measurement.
{"formula": "Ca3TeO6", "space_group": "P2_1/c", "property": "point defect", "of": {"defect": "N on O's site", "site": ["O", "4e", 0.1689, 0.1784, 0.4505]}, "method": {"name": "r²SCAN supercell at one k-point, searched from several starting structures in PBEsol, corrected for its size, and set against HSE06's band edges", "program": "VASP 6.6.1, with our DFT code for the band edges and the permittivity, and pydefect 0.10.1 for the correction", "known_error": "Twenty-four acceptors' levels were 0.26 eV from measured ones on average, and mostly too deep; formation energies were 0.5 eV off for Schottky and Frenkel pairs, nearly all in halides, and a like calculation of neutral oxygen vacancies was 0.8 eV off."}, "notes": ["N₂ and O₂ are taken as no richer than at 1000 K and 1 bar, and all else is at 0 K.", "Each charge's spin was chosen at a k-point that splits degenerate levels, and in PBEsol unless another came close there, so a higher one may be the true one. Only the nearest neighbours are listed, so longer bonds may be left out. HSE06 often makes so wide a gap too narrow, by a few tenths of an eV or, in the widest, by over 2 eV, so levels may lie further from one edge or both than is given, and one just inside the true gap may be missed. The edges' error also passes into the formation energies of charged states, and of those with a shallow or localised carrier.", "The remaining notes are on the crystal's structure and ground state.", "The gap in r²SCAN is typically 20 to 30% too narrow, by our tests."], "caution": "Some of these results are doubtful; see the notes after them.", "structure": {"cell": {"a": 5.566, "b": 5.812, "c": 9.742, "beta": 124.55}, "sites": [["Ca", "2a", 0, 0, 0], ["Ca", "4e", 0.2288, 0.0549, 0.745], ["Te", "2d", 0.5, 0, 0.5], ["O", "4e", 0.1689, 0.1784, 0.4505], ["O", "4e", 0.26, 0.7258, 0.43], ["O", "4e", 0.3885, 0.0542, 0.2752]], "relaxed_in": "r²SCAN", "starting_structure": "a calculated one from the Materials Project"}, "values": {"host_band_gap_eV": 5.45, "stable_charges": [1, 0, -1], "transition_levels": [{"charges": "+1/0", "above_valence_band_eV": 1.43, "below_conduction_band_eV": 4.03}, {"charges": "0/-1", "above_valence_band_eV": 2.53, "below_conduction_band_eV": 2.92}], "formation_energy_with_fermi_level_at_valence_band_top_eV": {"+1": 2.48, "0": 3.9, "-1": 6.43}, "formation_energy_with_fermi_level_in_mid_gap_eV": 3.71, "growth_for_these_energies": {"favours_the_defect": "most", "chemical_potentials_from_elements_at_0_K_eV": {"N": -1.03, "O": -2.29}, "in_equilibrium_with": ["N₂ gas at 1000 K and 1 bar", "elemental Te", "solid CaO from the Materials Project"]}, "unpaired_electrons": {"+1": 2, "0": 1, "-1": 0}, "capture_of_a_carrier": {"charge_before": 0, "captures": "electron", "zero_phonon_line_eV": 2.92, "relaxation_energy_eV": 1.23, "mean_phonon_energy_meV": 57, "huang_rhys_factor": 21.5, "classical_barrier_to_nonradiative_capture_eV": 0.58, "emission_peak_if_radiative_eV": 1.69, "emission_width_at_300_K_eV": 0.7}}, "ground_state": {"method": "r²SCAN", "program": "our DFT code", "energy_above_hull_meV_per_atom": 0, "magnetic_order": "none"}, "notes_on_the_results": {"notes": ["Charges from +1 to −1 were calculated, in a supercell of 80 atoms whose images lie 11.1 Å apart. There, at one mean-value k-point, away from Γ, VASP relaxed 13 defect structures with PBEsol, and then, with r²SCAN, the best at each charge that the defect held. A relaxation stops, often at its first step in the second functional, once it is predicted to gain under 4 meV more in the first or 8 meV in the second, and that gain is counted. One that runs out of steps may have up to 50 meV left. The size correction (after Kumagai and Oba) uses a static permittivity of 11.5 to 17.8 by axis. Of three sites it is on the one that is lowest at a charge of −1, by 0.03 and 0.08 eV in PBEsol. Its other charges were started only there, and on another site its levels may differ.", "Aligned by the mean electrostatic potential, HSE06's valence-band top lies 0.82 eV below r²SCAN's, and its conduction-band bottom 0.32 eV above r²SCAN's, whose gap is 4.31 eV with the supercell's settings. These values leave out spin–orbit coupling, which hardly changes the ground state's gap. Unless it is said below, a deep level stays put while those edges move, so its depth changes by that edge's shift.", "At a charge of −1, it has 1 Te at 1.90 Å and 4 Ca at 2.23 to 2.65 Å, where O had 1 Te at 1.92 Å and 4 Ca at 2.26 to 2.79 Å. At a charge of 0, with one unpaired electron and 79% of the atoms' spin on one N, it has 1 Te at 1.98 Å and 3 Ca at 2.31 to 2.61 Å, where O had 1 Te at 1.92 Å and 3 Ca at 2.26 to 2.70 Å. At a charge of +1, with two unpaired electrons and 74% of the atoms' spin on one N, it has 1 Te at 2.04 Å and 3 Ca at 2.40 to 2.84 Å, where O had 1 Te at 1.92 Å and 3 Ca at 2.26 to 2.70 Å.", "At a charge of 0 the defect can capture an electron from the conduction-band bottom, which frees 2.92 eV. The atoms then move, by 2.3 amu^½ Å in mass-weighted distance, and give 1.23 eV to phonons, so the emission peaks at 1.69 eV. Of that relaxation, 0.42 eV is the correction for the cell's size, mostly for the ions' polarisation beyond it. The motion and its forces are only those within the cell. By the forces that set off that motion, the phonons' mean energy is 57 meV, and so the Huang–Rhys factor is 22. That makes the band 0.63 eV wide at half its height in the cold, and 0.70 eV at 300 K. The two states' parabolas cross 0.58 eV up, which is the classical barrier to capture without light. Any error in HSE06's gap passes into these energies. Stiff modes rule the phonons' mean energy, so the Huang–Rhys factor is a lower bound. The electron is taken from its band's edge, though by this method it first traps itself in this crystal, by 1.00 eV, which would lower the zero-phonon line by as much. In our tests in GaN, this method's emission peaks were 0.15 to 0.9 eV too low.", "Another form of this crystal is 2 meV per atom lower, so this one may be unstable to a distortion that this supercell can't hold."]}, "run_times": {"this_property": ["Our DFT code, r²SCAN single point (20 atoms, 36 k-points): 16 s on 4 vCPUs (AMD EPYC).", "Our DFT code, HSE06 single point with band energies (20 atoms, 24 k-points, bands at 5 k-points): 96 s on 16 vCPUs (AMD EPYC).", "Our DFT code, r²SCAN single point with band energies (20 atoms, 72 k-points, bands at 4 k-points): 18 s on 4 vCPUs (AMD EPYC).", "Our DFT code, r²SCAN DFPT Γ-point phonons, permittivity and Born charges with their ground state (20 atoms, 36 k-points, further k-points of its own for the field's response): 42 s on 16 vCPUs (AMD EPYC).", "pydefect, finite-size charge corrections, 14 runs: 2 to 3 s each on 4 vCPUs (AMD EPYC), summing to 40 s.", "Its runs, timed or not, include those on the perfect crystal, and any on an element, but not those behind its hull of competing phases."]}}